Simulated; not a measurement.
{"formula": "RbCu4S3", "space_group": "P4/mmm", "property": "electric field gradients and quadrupole couplings", "method": {"name": "r²SCAN", "program": "dft", "known_error": "In our tests on 74 crystals, 83 quadrupole couplings of various elements lay typically 10% from the measured ones, and within 25% four times in five, though small ones can be far off."}, "notes": ["The gradients are for atoms at rest. Vzz is the tensor's principal value of largest size. A coupling is the size of eQVzz/h, for the isotope's tabulated quadrupole moment Q (Stone, IAEA, INDC(NDS)-0833, 2021). A site's number counts its element's sites in the structure's order."], "caution": "Some of these results are doubtful; see the notes after them.", "structure": {"cell": {"a": 3.892, "c": 9.483}, "sites": [["Rb", "1a", 0, 0, 0], ["Cu", "4i", 0, 0.5, 0.3454], ["S", "1b", 0, 0, 0.5], ["S", "2h", 0.5, 0.5, 0.2169]], "relaxed_in": "r²SCAN", "starting_structure": "a calculated one from the Materials Project"}, "values": {"sites": {"Rb": {"Vzz_1e21_V_per_m2": -2.54, "asymmetry": 0.0, "isotope": "87Rb", "quadrupole_coupling_size_MHz": 8.2, "highest_NQR_line_MHz": 4.1}, "Cu": {"Vzz_1e21_V_per_m2": -4.19, "asymmetry": 0.21, "Vzz_axis": "at right angles to c", "isotope": "63Cu", "quadrupole_coupling_size_MHz": 22.3, "highest_NQR_line_MHz": 11.2}, "S1": {"Vzz_1e21_V_per_m2": -1.39, "asymmetry": 0.0, "isotope": "33S", "quadrupole_coupling_size_MHz": 2.33, "highest_NQR_line_MHz": 1.16}, "S2": {"Vzz_1e21_V_per_m2": -1.55, "asymmetry": 0.0, "isotope": "33S", "quadrupole_coupling_size_MHz": 2.6, "highest_NQR_line_MHz": 1.3}}}, "ground_state": {"method": "r²SCAN", "program": "dft", "energy_above_hull_meV_per_atom": 10, "magnetic_order": "none"}, "notes_on_the_results": {"notes": ["By Löwdin's projections, Cu's d orbitals hold 9.77 electrons, and dxy + dx²−y² − (dxz + dyz)/2 − dz² is 0.00, with z along the axis of Vzz. These counts move charge from anions to cations, so they compare only between sites with like neighbours, and to about 0.03 electron. A positive imbalance makes Vzz more positive, but uneven p orbitals, which aren't counted, often outweigh it.", "At Rb, S1 and S2, a coarser mesh of k-points may change the gradient by up to a quarter, or by 0.04 × 10²¹ V/m² where it is small."]}, "run_times": {"this_property": ["r²SCAN single point with electric field gradients (8 atoms, 2,700 k-points): 16 s on 16 vCPUs (AMD EPYC).", "r²SCAN single point with electric field gradients (8 atoms, 1,280 k-points): 22 s on 4 vCPUs (AMD EPYC).", "r²SCAN single point (8 atoms, 600 k-points): 18 s on 4 vCPUs (AMD EPYC).", "Together these used 6.9 vCPU-minutes."]}}